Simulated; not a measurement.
{"formula": "MoC", "space_group": "P6_3/mmc", "property": "the elastic constants, and the bulk, shear and Young's moduli", "method": {"name": "small strains, starting from the crystal as relaxed in revPBE+D3", "program": "our DFT code", "run_in": "revPBE+D3", "as_run": ["Our DFT code strained the relaxed crystal, in revPBE+D3."], "in_general": "The cell is strained slightly along each independent direction, its atoms are relaxed, and the elastic constants are read from the stresses, in the ground state's own method and magnetic order. The moduli are Hill's means for a dense polycrystal at 0 K. They say how a perfect crystal gives at first, and nothing of when it yields or breaks. Our DFT code, VASP or ABINIT gives the forces and stresses, and our own scripts fit the constants to them. Outside our DFT code they also relax the atoms, and they correct VASP's stress for its cutoff."}, "notes": ["Our DFT code strained the relaxed crystal, in revPBE+D3."], "values": {"bulk_modulus_in_GPa": 356, "shear_modulus_in_GPa": 147, "Young's_modulus_in_GPa": 387}, "structure": {"cell": {"a": 2.965, "c": 10.671}, "sites": [["Mo", "4f", "1/3", "2/3", 0.6204], ["C", "2a", 0, 0, 0], ["C", "2c", "1/3", "2/3", 0.25]], "relaxed_in": "revPBE+D3", "starting_structure": "a calculated one from the Materials Project"}, "notes_on_the_results": {"notes": ["Elastic constants in GPa (atoms relaxed under strains of about 2%, x along a and y in the plane of a and b): C₁₁ = 529, C₁₂ = 175, C₁₃ = 337, C₃₃ = 496, C₄₄ = 205.", "A polycrystal, by Hill's mean: bulk modulus 356 GPa, shear modulus 147 GPa, Young's modulus 387 GPa, Poisson's ratio 0.32."]}, "run_times": {"this_calculation": ["Our DFT code, revPBE+D3 relaxation in a fixed cell for the elastic constants, 4 runs (8 atoms, 3,703 k-points): from 5 s (3 steps) to 2.1 min (6 steps) on 16 vCPUs, summing to 3.7 min."]}}